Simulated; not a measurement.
{"material": "amorphous Si₅₇N₄₃ at 2.342 g/cm³", "family": "covalent amorphous films", "design": {"base": "Si", "second": "N", "second_percent": 43, "third": null, "third_percent": 0, "fourth": null, "fourth_percent": 0, "packing": 84}, "nominal_atomic_percent": {"N": 43.0, "Si": 57.0}, "method": "One cell of this glass, which learned potentials quenched from the melt and DFT then relaxed. One cell's values scatter about the glass's. Springs hindered gas molecules from forming while it was hot, and where there is Si they also hinder any O from bonding to C or H. The density is an input. So fast a quench leaves far more dangling bonds than a real film has, and the composition may really crystallise or unmix. VASP then calculated the cells in r²SCAN+rVV10 at one k-point, without spin. A cell counts as relaxed if no force is over 0.15 eV/Å. A learned potential proposes how the ions follow a strain or a field, and directions in which it slides are pinned. That can leave one cell's modulus a fifth too high. The moduli are Voigt's averages, an upper bound. Neighbours are counted within 0.4 Å of the sum of their covalent radii but not across four-membered rings, and their means are over the atoms other than hydrogen. The mean bond length averages each kind of bond's median, and leaves out bonds to hydrogen. The formation energy is from the elements' crystals and molecules, whose runs had their own cutoff and k-meshes, with no correction. The electrons' responses are plain r²SCAN's. The spectrum is of independent electrons on a finer mesh, with the empty bands raised by HSE06's shift. The index is at 633 nm, from ε∞ in a finite field, with that spectrum's dispersion. A defect's absorption can pull a cell's index below √ε∞.", "check_against_measurements": {"summary": "Against measurements on deposited films, at their measured densities, this method's mean error, and its root-mean-square error in a change, were: Young's modulus 15% high and 31% (9 cases, and 4 with no value); index 31% high and 76% (10 cases, and 7 with no value); dielectric constant κ 4% low and 23% (13 cases, and 1 with no value). Over amorphous materials of all sorts, they were 1% high and 2% for 50 bond lengths, and 1% high and 13% for 53 coordination numbers. The index did no better than predicting no change. No formation energy or thermal conductivity was compared.", "properties": {"Young's modulus": {"bar": "missed, with an error in a change of 31%, against a bar of 22% and 143% for predicting no change", "least_change_taken_as_resolved": "37%"}, "dielectric constant κ": {"bar": "missed, with an error in a change of 23%, against a bar of 15% and 40% for predicting no change", "least_change_taken_as_resolved": "27%"}, "mean bond length": {"bar": "missed, with an error in a change of 2.7% among films, against a bar of 2% and 22% for predicting no change", "least_change_taken_as_resolved": "4%"}, "mean coordination number": {"bar": "missed, with an error in a change of 13% (15% among films), against a bar of 10% and 69% for predicting no change", "least_change_taken_as_resolved": "17%"}}, "failed": {"refractive index": "an error in a change of 76%, against a bar of 3.5% and 18% for predicting no change"}}, "atoms_in_the_cell": {"N": 42, "Si": 56}, "density_g_per_cm3": 2.342, "youngs_modulus_gpa": 140.847, "mean_coordination": 3.51, "mean_bond_length_angstrom": 1.94, "formation_energy_ev_per_atom": -0.613, "pressure_gpa": -7.023, "static_dielectric_constant": 10.423, "refractive_index": 2.845, "bulk_modulus_gpa": 73.35, "shear_modulus_gpa": 59.683, "electronic_dielectric_constant": 6.711, "hse06_gap_between_levels_at_gamma_ev": 1.348, "failures": [], "structure_from_the_learned_potential": {"cubic_cell_side_angstrom": 11.529, "positions_angstrom": {"N": [[1.89, 8.305, 4.842], [3.505, 3.138, 1.998], [5.681, 11.308, 10.44], [4.08, 10.008, 9.355], [2.711, 0.866, 5.196], [1.564, 8.995, 9.73], [2.326, 10.427, 2.935], [0.45, 6.3, 3.615], [11.421, 8.885, 2.865], [0.753, 1.699, 7.144], [2.33, 7.658, 2.205], [4.0, 4.298, 10.992], [6.189, 6.266, 10.777], [9.198, 7.478, 3.689], [3.689, 1.618, 9.82], [5.0, 7.314, 1.841], [6.786, 9.388, 3.031], [10.572, 6.639, 1.215], [2.219, 10.805, 7.538], [1.649, 5.181, 1.217], [9.182, 9.13, 0.96], [10.96, 10.836, 7.853], [3.428, 7.089, 11.056], [2.864, 0.706, 0.751], [1.142, 0.313, 9.853], [6.502, 6.669, 4.043], [5.53, 1.994, 0.428], [4.661, 0.574, 7.456], [0.658, 10.287, 0.667], [0.376, 4.04, 8.849], [7.086, 11.329, 1.323], [6.373, 8.889, 0.089], [4.749, 0.46, 2.934], [5.026, 5.037, 5.991], [4.459, 5.994, 8.617], [1.848, 6.462, 8.938], [7.736, 6.766, 1.523], [3.278, 8.264, 7.229], [3.666, 9.594, 0.625], [1.563, 2.894, 11.238], [7.587, 0.43, 4.043], [3.964, 10.27, 5.288]], "Si": [[10.555, 6.676, 6.94], [8.015, 0.358, 7.232], [9.373, 11.134, 3.819], [11.078, 2.895, 7.788], [4.215, 1.564, 1.57], [6.431, 11.296, 2.948], [0.154, 3.726, 10.551], [10.053, 10.169, 9.254], [9.499, 4.519, 6.669], [5.344, 4.953, 7.649], [10.687, 9.959, 1.712], [2.074, 5.127, 6.261], [2.372, 10.654, 1.201], [7.478, 9.646, 1.2], [8.046, 4.046, 4.741], [6.291, 7.216, 0.684], [0.714, 5.511, 8.078], [5.422, 7.914, 3.473], [1.764, 7.351, 10.375], [3.427, 11.3, 3.967], [8.444, 4.311, 8.872], [7.353, 1.661, 5.313], [6.673, 0.725, 11.431], [2.663, 3.912, 0.62], [3.489, 8.619, 5.475], [3.828, 3.649, 5.644], [4.518, 5.876, 10.378], [8.355, 9.042, 4.15], [4.935, 9.828, 10.913], [9.096, 7.296, 0.541], [7.988, 6.302, 3.223], [4.528, 0.175, 9.183], [6.356, 3.18, 8.643], [3.794, 4.302, 3.347], [8.491, 0.576, 9.701], [9.816, 2.498, 9.709], [1.341, 1.977, 5.468], [0.342, 5.88, 0.225], [7.908, 6.467, 9.982], [9.946, 10.949, 6.389], [2.74, 9.432, 8.471], [8.975, 8.119, 8.292], [3.068, 6.618, 7.74], [5.381, 2.01, 6.732], [0.883, 0.234, 8.088], [10.754, 7.278, 2.868], [1.596, 8.871, 3.236], [1.971, 5.985, 2.701], [0.917, 6.843, 5.22], [0.555, 10.261, 10.458], [8.098, 9.449, 6.53], [3.58, 7.909, 1.064], [5.915, 5.089, 4.511], [4.821, 2.809, 10.509], [3.405, 11.418, 6.471], [2.231, 1.364, 10.75]]}}, "structure_relaxed_by_dft": {"cubic_cell_side_angstrom": 11.529, "positions_angstrom": {"N": [[1.887, 8.28, 4.892], [3.511, 3.124, 2.065], [5.682, 11.344, 10.435], [4.075, 10.028, 9.37], [2.707, 0.864, 5.206], [1.556, 8.997, 9.793], [2.379, 10.398, 2.953], [0.492, 6.315, 3.633], [11.468, 8.907, 2.912], [0.748, 1.668, 7.134], [2.411, 7.651, 2.244], [3.979, 4.29, 11.05], [6.109, 6.324, 10.587], [9.214, 7.497, 3.614], [3.663, 1.624, 9.848], [5.105, 7.308, 1.696], [6.825, 9.366, 2.987], [10.645, 6.671, 1.272], [2.189, 10.778, 7.563], [1.653, 5.17, 1.259], [9.264, 9.262, 1.054], [10.928, 10.828, 7.873], [3.355, 7.074, 11.061], [2.88, 0.705, 0.782], [1.135, 0.304, 9.879], [6.609, 6.661, 3.904], [5.531, 1.998, 0.447], [4.601, 0.609, 7.467], [0.68, 10.306, 0.712], [0.347, 3.994, 8.877], [7.089, 11.338, 1.329], [6.447, 8.941, 0.02], [4.775, 0.428, 2.959], [5.16, 5.166, 6.059], [4.308, 5.89, 8.629], [1.731, 6.463, 8.962], [7.859, 6.838, 1.329], [3.23, 8.22, 7.294], [3.703, 9.591, 0.623], [1.553, 2.884, 11.282], [7.618, 0.407, 4.064], [3.936, 10.25, 5.338]], "Si": [[10.502, 6.615, 6.948], [7.904, 0.344, 7.288], [9.359, 11.106, 3.932], [11.075, 2.847, 7.79], [4.233, 1.559, 1.602], [6.454, 11.279, 2.948], [0.14, 3.694, 10.588], [10.031, 10.136, 9.285], [9.461, 4.446, 6.652], [5.684, 5.342, 7.738], [10.718, 10.042, 1.812], [1.994, 5.064, 6.28], [2.409, 10.645, 1.22], [7.547, 9.667, 1.181], [8.055, 3.988, 4.697], [6.396, 7.236, 0.502], [0.644, 5.471, 8.106], [5.535, 7.91, 3.324], [1.707, 7.34, 10.402], [3.445, 11.28, 3.997], [8.391, 4.153, 8.829], [7.312, 1.638, 5.333], [6.676, 0.746, 11.444], [2.662, 3.9, 0.672], [3.436, 8.622, 5.579], [3.929, 3.838, 5.787], [4.409, 5.858, 10.354], [8.364, 8.998, 4.137], [4.97, 9.853, 10.911], [9.298, 7.433, 0.359], [8.067, 6.316, 3.009], [4.511, 0.201, 9.195], [6.251, 3.22, 8.611], [3.837, 4.291, 3.421], [8.477, 0.532, 9.718], [9.812, 2.435, 9.703], [1.311, 1.936, 5.442], [0.346, 5.882, 0.279], [7.368, 6.322, 9.219], [9.855, 10.963, 6.454], [2.726, 9.421, 8.523], [8.923, 8.09, 8.28], [2.987, 6.545, 7.782], [5.334, 2.057, 6.769], [0.859, 0.215, 8.113], [10.801, 7.303, 2.88], [1.636, 8.85, 3.267], [2.007, 5.989, 2.729], [0.892, 6.813, 5.26], [0.546, 10.266, 10.504], [8.053, 9.438, 6.516], [3.623, 7.894, 1.046], [5.987, 5.141, 4.517], [4.813, 2.822, 10.515], [3.368, 11.417, 6.504], [2.223, 1.359, 10.78]]}}, "run_times": ["melt and quenches on learned NEPs in LAMMPS, and an anneal on PET-MAD-S 1.6, 6 runs (98 to 102 atoms): 5,790 to 6,108 s each on 4 vCPUs (AMD EPYC).", "r²SCAN+rVV10 relaxation in VASP, 3 runs (98 to 102 atoms): 690 to 1,287 s each on 16 vCPUs (AMD EPYC).", "r²SCAN response to a field in VASP, 3 runs (98 to 102 atoms): 1,799 to 5,830 s each on 16 vCPUs (AMD EPYC).", "r²SCAN response to a field in VASP (again, by damped steps, as the Born charges had missed their sum rule), with no result: 3,641 s on 16 vCPUs (Intel Xeon).", "r²SCAN+rVV10 elastic constants in VASP, 3 runs (98 to 102 atoms): 791 to 1,365 s each on 16 vCPUs (AMD EPYC).", "HSE06 levels in VASP, 3 runs (98 to 102 atoms): 92 to 211 s each on 16 vCPUs (AMD EPYC).", "r²SCAN optical spectrum in VASP, 3 runs (98 to 102 atoms): 409 to 875 s each on 16 vCPUs (AMD EPYC, Intel Xeon).", "r²SCAN response to a field in VASP (again, by damped steps, as the Born charges had missed their sum rule), 2 runs (98 to 102 atoms): 5,314 to 6,019 s each on 16 vCPUs (AMD EPYC).", "r²SCAN+rVV10 force constants in VASP, 2 runs (98 to 102 atoms): 707 to 884 s each on 16 vCPUs (AMD EPYC)."]}